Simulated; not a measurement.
{"formula": "LaPS", "space_group": "Pnma", "property": "Bader charges", "method": {"name": "r²SCAN, with Bader's analysis of the density", "program": "our DFT code", "known_error": "In our tests on over 100 crystals, our DFT code's and VASP's mean charges of an element differed by 0.01 e in the median, and by about 0.3 e at most, in perchlorates, where our DFT code's match a calculation with all the electrons."}, "notes": ["A Bader charge is not an oxidation state: in a salt it's usually smaller, and in an alloy it also counts how the atoms share the space.", "Our own script averages the atoms' charges, and gives any maximum of the density on a bond between two like atoms of a non-metal or metalloid to those atoms.", "Electrons between the atoms, as in an electride, count as an atom's unless the density has a maximum there.", "The remaining notes are on the crystal's structure and ground state.", "A crystal with this formula and space group has been made, but this one began from another, predicted structure, and needn't have the same arrangement of atoms."], "caution": "The crystal's structure or ground state is in some doubt; see the notes after the results.", "structure": {"cell": {"a": 17.561, "b": 3.849, "c": 4.075}, "sites": [["La", "4c", 0.1427, 0.25, 0.2129], ["P", "4c", 0.0042, 0.25, 0.67], ["S", "4c", 0.3143, 0.25, 0.2162]], "relaxed_in": "r²SCAN", "starting_structure": "a guess, made by putting other elements into another crystal's structure, and relaxing or resizing it with learned potentials"}, "values": {"mean_charges_e": {"La": 1.82, "P": -0.56, "S": -1.26}, "mean_basin_volumes_Å3": {"La": 20.0, "P": 23.0, "S": 25.9}}, "ground_state": {"method": "r²SCAN", "program": "our DFT code", "energy_above_hull_meV_per_atom": 62, "magnetic_order": "none"}, "notes_on_the_results": {"notes": ["The remaining notes are on the crystal's structure and ground state.", "The crystal lies 62 meV per atom above another structure of this formula, one from the Materials Project in space group Pnma too but with its atoms arranged differently.", "The ground state's bands, in r²SCAN, touch or overlap only slightly, and that functional can close a real gap."]}, "run_times": {"this_property": ["Our DFT code, r²SCAN single point with Bader charges (12 atoms, 160 k-points): 16 s on 4 vCPUs (AMD EPYC)."]}}